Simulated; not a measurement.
{"formula": "C10H8O2", "space_group": "P2_1", "property": "Bader charges", "method": {"name": "r²SCAN+rVV10, with Bader's analysis of the density", "program": "our DFT code", "known_error": "In our tests on over 100 crystals, our DFT code's and VASP's mean charges of an element differed by 0.01 e in the median, and by about 0.3 e at most, in perchlorates, where our DFT code's match a calculation with all the electrons."}, "notes": ["Sites are numbered by element in the order of the structure's list, and are given only where an element's atoms differ by 0.05 e or more.", "A Bader charge is not an oxidation state: in a salt it's usually smaller, and in an alloy it also counts how the atoms share the space.", "Our own script averages the atoms' charges, and gives any maximum of the density on a bond between two like atoms of a non-metal or metalloid to those atoms.", "The remaining notes are on the crystal's structure and ground state.", "In a crystal of molecules, the gap in r²SCAN+rVV10 was typically 35 to 45% narrower than by G₀W₀ in our tests."], "structure": {"cell": {"a": 3.886, "b": 15.958, "c": 5.838, "beta": 95.28}, "sites": [["C", "2a", 0.0086, 0, 0.3774], ["C", "2a", 0.0285, 0.1478, 0.497], ["C", "2a", 0.0734, 0.4173, 0.5845], ["C", "2a", 0.0723, 0.5616, 0.4661], ["C", "2a", 0.2348, 0.3951, 0.3886], ["C", "2a", 0.2398, 0.5402, 0.2697], ["C", "2a", 0.2518, 0.6863, 0.167], ["C", "2a", 0.3164, 0.4555, 0.2327], ["C", "2a", 0.3295, 0.6062, 0.1205], ["C", "2a", 0.3396, 0.761, 0.0346], ["H", "2a", 0.0067, 0.3691, 0.7027], ["H", "2a", 0.1385, 0.0185, 0.2289], ["H", "2a", 0.1056, 0.7937, 0.9653], ["H", "2a", 0.4931, 0.8045, 0.1472], ["H", "2a", 0.2961, 0.3297, 0.362], ["H", "2a", 0.5153, 0.2422, 1.1074], ["H", "2a", 0.4469, 0.4386, 0.0828], ["H", "2a", 0.4652, 0.5936, 0.9702], ["O", "2a", 0.0774, 0.7068, 0.3522], ["O", "2a", 0.2003, 0.1726, 0.3474]], "relaxed_in": "r²SCAN+rVV10", "starting_structure": "a measured one from the Crystallography Open Database"}, "values": {"mean_charges_e": {"C": 0.19, "H": 0.06, "O": -1.2}, "charges_of_unlike_sites_e": {"C1": -0.02, "C2": 1.54, "C3": -0.03, "C4": 0.0, "C5": -0.04, "C6": -0.01, "C7": 0.44, "C8": -0.03, "C9": 0.04, "C10": -0.01, "H1": 0.06, "H2": 0.07, "H3": 0.05, "H4": 0.03, "H5": 0.09, "H6": 0.09, "H7": 0.05, "H8": 0.09, "O1": -1.16, "O2": -1.23}, "mean_basin_volumes_Å3": {"C": 9.8, "H": 6.4, "O": 15.5}}, "ground_state": {"method": "r²SCAN+rVV10", "program": "our DFT code", "energy_above_hull_meV_per_atom": 183, "magnetic_order": "none"}, "notes_on_the_results": {"notes": ["The remaining notes are on the crystal's structure and ground state.", "Its volume ends 7% smaller than in the measured structure from which it began. The calculation leaves out thermal and zero-point expansion."]}, "run_times": {"this_property": ["Our DFT code, r²SCAN+rVV10 single point with Bader charges (40 atoms, 120 k-points): 40 s on 16 vCPUs (Intel Xeon)."]}}